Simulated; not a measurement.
{"formula": "Bi2Mo3O12", "space_group": "P2_1/c", "property": "the electronic and static permittivities, Born charges and optical vibrations at Γ", "method": {"name": "the dielectric response, starting from the crystal as relaxed in r²SCAN+rVV10", "program": "our DFT code", "run_in": "r²SCAN+rVV10", "as_run": ["Our DFT code calculated the response to a field by perturbation theory in r²SCAN, and the vibrations at Γ from displacements in r²SCAN+rVV10, for the relaxed crystal."], "by_quantity": ["birefringence: r²SCAN, of the electrons alone, at long wavelengths; in size", "electronic permittivity: r²SCAN", "refractive index: r²SCAN, of the electrons alone, at long wavelengths"], "in_general": "Perturbation theory gives the electronic permittivity and, except in most magnets, the Born charges. Where it can't take the ground state's functional, another stands in. Harmonic vibrations give the ions' part. Against measurements, r²SCAN's electronic permittivity was typically 5% off (HSE06's 2%), at worst 31% high or 66% low, and the top frequency 3%. Across 120 crystals, r²SCAN's static permittivity was typically 4% off below 20, and 21% above. Our DFT code gives the electrons' response and force constants. A repeat uses VASP. Our own scripts take slopes where runs give only forces or Berry phases, impose symmetry and sum rules, find the modes, and apply Gonze and Lee's formulas."}, "notes": ["Our DFT code calculated the response to a field by perturbation theory in r²SCAN, and the vibrations at Γ from displacements in r²SCAN+rVV10, for the relaxed crystal."], "structure": {"cell": {"a": 7.678, "b": 11.364, "c": 11.843, "beta": 115.12}, "sites": [["Bi", "4e", 0.0927, 0.1287, 0.4224], ["Bi", "4e", 0.2659, 0.6329, 0.7607], ["Mo", "4e", 0.0444, 0.6142, 0.4187], ["Mo", "4e", 0.2586, 0.1305, 0.7996], ["Mo", "4e", 0.424, 0.6508, 0.1076], ["O", "4e", 0.0435, 0.2079, 0.7993], ["O", "4e", 0.0613, 0.0526, 0.2408], ["O", "4e", 0.1306, 0.2111, 0.0812], ["O", "4e", 0.1354, 0.5496, 0.5785], ["O", "4e", 0.1535, 0.0556, 0.6569], ["O", "4e", 0.2221, 0.696, 0.1497], ["O", "4e", 0.2337, 0.7068, 0.4336], ["O", "4e", 0.2949, 0.5577, 0.9788], ["O", "4e", 0.3042, 0.0267, 0.9121], ["O", "4e", 0.3777, 0.208, 0.4309], ["O", "4e", 0.4534, 0.0513, 0.2769], ["O", "4e", 0.4863, 0.1842, 0.7959]], "relaxed_in": "r²SCAN+rVV10", "starting_structure": "a calculated one from the Materials Project"}, "values": {"electronic_permittivity": "5.25 (in r²SCAN)", "static_permittivity": 25.7, "refractive_index": "2.29 (in r²SCAN)", "birefringence": "0.149 (in r²SCAN)", "lowest_optical_vibration_at_Γ_in_cm⁻¹": 42, "highest_vibration_at_Γ_without_the_longitudinal_shift_in_cm⁻¹": 980, "highest_vibration_at_Γ_with_the_longitudinal_shift_in_cm⁻¹": 980}, "notes_on_the_results": {"notes": ["Electronic permittivity ε∞, with the ions held: 4.97 along b, and from 5.12 to 5.65 in the plane of a and c, with a mean of 5.25. Well below the gap and above the vibrations, the mean gives a refractive index of 2.290, and the birefringence is 0.149.", "Born charges in e, as means over directions, with their range over an element's sites: Bi +5.32 to +5.60, Mo +5.22 to +6.11, O −2.91 to −1.36.", "Static permittivity, with the ions free and the cell held: 21.3 along b, and from 19.3 to 36.6 in the plane of a and c, with a mean of 25.7. Of the 20.5 that the ions add to the mean, 3.89 comes from the vibration at 97 cm⁻¹ (kinetic energy 41% Bi, 30% Mo and 29% O). The lowest vibration that adds 0.1 or more is at 42 cm⁻¹ (61% Bi, 22% Mo and 17% O), and adds 0.19. The polar vibrations' mean frequency, weighted by what each adds and taken over inverse squares, is 106 cm⁻¹.", "Optical vibrations at Γ, without the longitudinal shift, run from 42 to 980 cm⁻¹, and number 201. The lowest one's kinetic energy is 66% Bi, 19% Mo and 15% O, and the highest one's 87% O and 13% Mo. With the field that a long polar wave brings, the polar vibrations reach 977 cm⁻¹ at most, so the highest frequency is still the 980 of one that isn't polar."]}, "run_times": {"this_calculation": ["Our DFT code, r²SCAN+rVV10 finite-difference Γ-point phonons with their ground state (68 atoms, 20 k-points): 53 min on 16 vCPUs (Intel Xeon).", "Our DFT code, r²SCAN DFPT permittivity and Born charges with their ground state (68 atoms, 20 k-points, further k-points of its own for the field's response): 78 s on 16 vCPUs (AMD EPYC).", "Together these used 14 vCPU-hours."]}}